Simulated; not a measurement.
{"formula": "Sr2Ir2Ga2B", "space_group": "C2/m", "property": "optical response and colour of a metal", "method": {"name": "r²SCAN", "program": "dft", "known_error": "In our tests on 21 metals, its reflectance near 633 nm missed the measured one by 4 percentage points in the median, but by 19 to 28 in copper, TiN and AuAl₂, and in an earlier test by 38 in VN."}, "notes": ["The spectrum is that of independent particles, without local fields or spin–orbit coupling. The free electrons' damping isn't calculated, but taken as 0.1 eV. The transitions between bands are smeared by 0.1 eV, and their lifetimes, which would smooth peaks and dips, are left out.", "A reflectance is a flat surface's at normal incidence, and the colour is that of its mirror reflection in daylight. They and ε are means over polarisations. The film is free-standing and has that mean ε, and the sunlight is AM1.5G. The sphere is far smaller than the wavelength, and a value for a range is a mean over photon energy.", "The lowest plasmon is taken as the first energy at which ε₁ rises through zero with an ε₂ under 2, or under 5 if that zero is sharp. The strongest peak of energy loss can lie far higher. Over 8 eV ε₁ often grazes zero, so the plasmon can be many eV wide, and another zero could have counted. Its energy hasn't been tested against measurement."], "values": {"unscreened_plasma_energy_of_free_electrons_eV": 3.19, "least_unscreened_plasma_energy_over_polarisations_eV": 2.39, "polarisation_of_plasmon_and_onset": "in the direction in which the crystal conducts best", "lowest_plasmon_eV": 13.84, "interband_onset_eV": null, "reflectance_percent": {"450 nm": 43, "550 nm": 41, "633 nm": 42, "650 nm": 42}, "permittivity_at_633_nm": {"ε1": 2.8, "ε2": 12}, "interband_ε2": {"0.5 eV": 41, "0.75 eV": 20, "1 eV": 15, "1.25 eV": 16, "1.5 eV": 15, "2 eV": 12, "3 eV": 9.8, "5 eV": 5.9}, "colour_CIELAB": {"L*": 70, "a*": 2, "b*": -2, "C*": 3}, "sunlight_absorbed_by_an_opaque_piece_percent": 53, "daylight_through_a_10_nm_film_percent": 36, "width_of_hyperbolic_range_eV": 0.0, "absorption_of_a_small_sphere_in_water_um2_per_um3": {"400 to 700 nm": 18, "700 to 1350 nm": 7.6}, "mean_interband_ε2_from_800_to_2500_nm": 19}, "structure": {"cell": {"a": 11.662, "b": 4.4, "c": 7.624, "beta": 131.36}, "sites": [["Sr", "4i", 0.435, 0, 0.1788], ["Ir", "4i", 0.2001, 0, 0.3082], ["Ga", "4i", 0.1753, 0, 0.6114], ["B", "2a", 0, 0, 0]], "relaxed_in": "r²SCAN", "starting_structure": "a calculated one from the Alexandria database"}, "ground_state": {"method": "r²SCAN", "program": "dft", "energy_above_hull_meV_per_atom": 0, "magnetic_order": "none"}, "notes_on_the_results": {"notes": ["The free electrons' plasma energy is 3.19 eV (3.7 at 54° from a, 3.3 along b and 2.4 at 13° from c). The plasmon is given for light polarised in the direction in which the crystal conducts best. That polarisation's ε₁ first rises through zero at 1.21 eV, but with an ε₂ of 17 that is too damped to count as a plasmon. The lowest zero that is sharp, or has little loss, is the plasmon at 13.84 eV.", "For light polarised in the direction in which the crystal conducts best, the ε₂ of the transitions between bands is already over 1 at 0.3 eV, the lowest energy that is looked at, so no onset is given. A clear window, in which it stays under 1 just above the plasmon, is looked for only where the plasmon lies under 5 eV.", "At 633 nm, by axis, ε is −0.34 + 12i at 28° from a, 2.6 + 15i along b and 6.1 + 9.4i at 14° from c. Depending on the polarisation, the reflectance runs from 35 to 46%, a contrast of 11 points.", "The absorption of a small sphere of it in water has no strong, clear peak between 0.5 and 5 eV, but rises to 61 μm² per μm³ by 5 eV. The sphere's plasmon needs ε₁ near −3.5 and a small ε₂.", "From 2.32 eV to 4.35 eV, ε₁ is negative for one polarisation and positive for another, and that is the widest of several such stretches. But to count as hyperbolic it has to be larger in size than ε₂ in both, and no such range is 0.05 eV wide. Within that stretch it comes nearest at 3.08 eV, where ε is −4.5 + 7.3i along b and 4.8 + 7.8i at 17° from a."]}, "run_times": {"this_property": ["r²SCAN single point with independent-particle optics (7 atoms, 400 k-points, 105 bands, k·p interpolation between the k-points): 80 s on 4 vCPUs (AMD EPYC)."]}}